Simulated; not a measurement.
{"formula": "Co2Zr3B2N3", "space_group": "I4/mmm", "property": "electric field gradients and quadrupole couplings", "method": {"name": "r²SCAN", "program": "dft", "known_error": "In our tests on 74 crystals, 83 quadrupole couplings of various elements lay typically 10% from the measured ones, and within 25% four times in five, though small ones can be far off."}, "notes": ["The gradients are for atoms at rest. Vzz is the tensor's principal value of largest size. A coupling is the size of eQVzz/h, for the isotope's tabulated quadrupole moment Q (Stone, IAEA, INDC(NDS)-0833, 2021). A site's number counts its element's sites in the structure's order.", "The remaining notes are on the crystal's structure and ground state.", "r²SCAN puts the magnetic metals Cr, Fe and Co too low in energy beside many of their compounds, so this crystal's energy above the hull may be too high."], "caution": "Some of these results are doubtful; see the notes after them.", "structure": {"cell": {"a": 3.333, "c": 19.081}, "sites": [["Co", "4d", 0, 0.5, 0.25], ["Zr", "2a", 0, 0, 0], ["Zr", "4e", 0, 0, 0.3689], ["B", "4e", 0, 0, 0.1911], ["N", "2b", 0, 0, 0.5], ["N", "4e", 0, 0, 0.1116]], "relaxed_in": "r²SCAN", "starting_structure": "a calculated one from the Alexandria database"}, "values": {"sites": {"Co": {"Vzz_1e21_V_per_m2": 4.62, "asymmetry": 0.0, "isotope": "59Co", "quadrupole_coupling_size_MHz": 46.9, "highest_NQR_line_MHz": 10.1}, "Zr1": {"Vzz_1e21_V_per_m2": -11.5, "asymmetry": 0.0, "isotope": "91Zr", "quadrupole_coupling_size_MHz": 48.8, "highest_NQR_line_MHz": 14.6}, "Zr2": {"Vzz_1e21_V_per_m2": -4.1, "asymmetry": 0.0, "isotope": "91Zr", "quadrupole_coupling_size_MHz": 17.5, "highest_NQR_line_MHz": 5.24}, "B": {"Vzz_1e21_V_per_m2": -0.28, "asymmetry": 0.0, "Vzz_axis": "along c (towards a neighbouring N)", "isotope": "11B", "quadrupole_coupling_size_MHz": 0.277, "highest_NQR_line_MHz": 0.138}, "N1": {"Vzz_1e21_V_per_m2": 1.28, "asymmetry": 0.0, "isotope": "14N", "quadrupole_coupling_size_MHz": 0.634, "highest_NQR_line_MHz": 0.475}, "N2": {"Vzz_1e21_V_per_m2": -2.09, "asymmetry": 0.0, "isotope": "14N", "quadrupole_coupling_size_MHz": 1.03, "highest_NQR_line_MHz": 0.773}}}, "ground_state": {"method": "r²SCAN", "program": "dft", "energy_above_hull_meV_per_atom": 72, "magnetic_order": "none"}, "notes_on_the_results": {"notes": ["By Löwdin's projections, B's p orbital along the axis of Vzz holds 0.84 electrons, and the two across it 0.94 each on average. These counts move charge from anions to cations, so they compare only between sites with like neighbours, and to about 0.03 electron. In our tests an imbalance of under 0.2 electron followed the gradient poorly.", "At Co, Zr1, Zr2, N1 and N2, a coarser mesh of k-points may change the gradient by up to a quarter, or by 0.04 × 10²¹ V/m² where it is small."]}, "run_times": {"this_property": ["r²SCAN single point with electric field gradients, 2 runs (10 atoms): 7 s (2,048 k-points) and 12 s (3,888 k-points) on 16 vCPUs (AMD EPYC).", "r²SCAN single point (10 atoms, 1,125 k-points): 34 s on 4 vCPUs (Intel Xeon).", "Together these used 7.3 vCPU-minutes."]}}